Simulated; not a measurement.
{"formula": "Ag3Bi2SnSe6", "space_group": "C2/m", "property": "Bader charges", "method": {"name": "r²SCAN, with Bader's analysis of the density", "program": "our DFT code", "known_error": "In our tests on over 100 crystals, our DFT code's and VASP's mean charges of an element differed by 0.01 e in the median, and by about 0.3 e at most, in perchlorates, where our DFT code's match a calculation with all the electrons."}, "notes": ["A Bader charge is not an oxidation state: in a salt it's usually smaller, and in an alloy it also counts how the atoms share the space.", "Our own script averages the atoms' charges, and gives any maximum of the density on a bond between two like atoms of a non-metal or metalloid to those atoms.", "Electrons between the atoms, as in an electride, count as an atom's unless the density has a maximum there.", "The values leave out spin–orbit coupling."], "values": {"mean_charges_e": {"Ag": 0.4, "Bi": 1.1, "Sn": 1.04, "Se": -0.74}, "mean_basin_volumes_Å3": {"Ag": 19.6, "Bi": 23.5, "Sn": 21.3, "Se": 27.3}}, "structure": {"cell": {"a": 17.752, "b": 4.119, "c": 8.135, "beta": 101.87}, "sites": [["Ag", "2a", 0, 0, 0], ["Ag", "4i", 0.3319, 0, 0.6644], ["Bi", "4i", 0.3349, 0, 0.1676], ["Sn", "2c", 0, 0, 0.5], ["Se", "4i", 0.1642, 0, 0.0919], ["Se", "4i", 0.1674, 0, 0.5757], ["Se", "4i", 0.4959, 0, 0.7523]], "relaxed_in": "r²SCAN", "starting_structure": "a calculated one from the Alexandria database"}, "ground_state": {"method": "r²SCAN", "program": "our DFT code", "energy_above_hull_meV_per_atom": 14, "magnetic_order": "none"}, "run_times": {"this_property": ["Our DFT code, r²SCAN single point with Bader charges (12 atoms, 288 k-points): 18 s on 16 vCPUs (AMD EPYC)."]}}